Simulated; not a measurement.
{"reaction": "TeH(NiPr2) → Te + HNiPr2", "what": "Reductive elimination of H–NiPr2 from (diisopropylamido)hydridotellurium, in the gas", "ligands": {"NiPr2": "diisopropylamido"}, "about": "Each species is calculated as one uncharged molecule in vacuum, in its lowest form found, whatever its form in a real solid, liquid or vapour. Molecules are chosen to fill series, and some have never been made.", "series": ["Reductive elimination of H–NiPr2 from MH(NiPr2), in the gas", "Reductive elimination of H–X from TeHX, in the gas"], "method": {"program": "The DFT code, in Gaussian basis sets, with all electrons and scalar relativity (X2C).", "structures": "Shapes, conformers and spins were searched with the learned potential OrbMol-v2. The lowest few of each spin were then relaxed in PBE0-D3(BJ), which also gave the harmonic vibrations. That used x2c-TZVPPall on C and H, and the energies' basis on other atoms.", "energies": "Single points on those structures, each with a search for lower electronic states, in x2c-TZVPPall (quadruple zeta from K on) with added diffuse functions, and with no counterpoise correction. Open shells are unrestricted, and so is a singlet where that lowers it. Each species has the spin that is lowest in ωB97M-V, which is the main method. ωB97M(2) is a double hybrid.", "CCSD(T)": "On restricted Hartree–Fock orbitals, in x2c-TZVPPall, plus MP2's change on going to x2c-QZVPPall with added diffuse functions. Hf to Hg instead have cc-pwCVTZ-PP and cc-pwCVQZ-PP, with core potentials. The valence is correlated, with any shells just under it, and the rest is frozen. It isn't extrapolated to a complete basis.", "thermal_terms": "An ideal gas at 1 bar, of rigid rotors with PBE0-D3(BJ)'s unscaled harmonic vibrations. The entropy of modes under about 100 cm⁻¹ is damped by Grimme's formula. Only one conformer counts, so entropies and free energies of floppy molecules are rough. All the methods share these terms, and the spin–orbit shift.", "charges_and_bond_orders": "Intrinsic charges and spin populations come from the DFT code's own form of intrinsic atomic orbitals, and bond orders are Wiberg–Mayer indices in similar orbitals.", "spin_orbit_coupling": "Only degenerate radicals' first-order lowering is counted, from their PBE0 orbitals, or for a free atom from the DFT code's built-in PBE atom."}, "check_against_measurements": "This reaction counts as unchecked, as the check had too few cases like it. On 16 measured enthalpies of reductive elimination (of H2, CH4, SiH4 or a halogen, mostly from groups 13 and 14), ωB97M-V is off by a mean of 11 kJ/mol (3.7%), and passes the marks that were set beforehand.", "check_of_the_search": "Of 139 random reactions that were searched again, with 2.5 times the effort and other random starts, 0 of 263 species and 2 of 32 saddles came out over 4 kJ/mol lower. The largest fall in a barrier was 41 kJ/mol (13%). The reaction enthalpies moved by a mean of 0.1 kJ/mol (0.04%). That leaves out 1 whose repeat hadn't ended.", "doubts": ["Te has a degenerate ground state, whose spin–orbit lowering (about 27 kJ/mol to first order) is treated only roughly, and may be missed in part or wholly. Every method shares that error."], "products_less_reactants": {"enthalpy_at_298_K_kJ_per_mol": {"ωB97M-V": 38.6, "PBE0-D3(BJ)": 51.2, "r²SCAN-D4": 44.2, "ωB97M(2)": 49.7, "CCSD(T)": 45.6}, "agreement": "The 5 values agree on its sign. They span 13 kJ/mol, or 32% of ωB97M-V's.", "its_parts_kJ_per_mol": {"ωB97M-V electronic energy": 52.8, "spin–orbit shift": -26.6, "PBE0-D3(BJ) zero-point energy": 11.9, "heating to 298 K": 0.7}, "PBE0-D3(BJ)_entropy_at_298_K_J_per_mol_K": 133, "ωB97M-V_Gibbs_energy_at_1_bar_kJ_per_mol": {"298 K": -1, "500 K": -28, "700 K": -54}, "D3(BJ)_dispersion's_part_of_PBE0's_value_kJ_per_mol": 18.2}, "barrier": {"path": "One step, in the reactant's spin, in which a hydrogen moves from the centre to the ligand, which leaves. No other mechanism was searched, and one may be faster. No saddle in the product's spin was searched, nor the crossing to it, so the real rate may be higher or lower by powers of ten.", "search": "It's the lowest found in 32 tries with the learned potential OrbMol-v2, refined in PBE0-D3(BJ). Only the potential's own saddle, which lies close by, was followed downhill to both sides.", "check_against_measurements": "This reaction counts as unchecked, as the check had too few cases like it. A check on 9 measured activation energies (of β-hydride elimination from alkyls of B, Al and Ga, and of the decay of SiH4, Si2H6 and GeH4) missed its marks, as only 5 gave a saddle in PBE0. With ωB97M-V added for such saddles, 9 of the same cases give one, and ωB97M-V is off by a mean of 10 kJ/mol (6.3%), and most on Si2H6, whose saddle lies under its products. Its changes between like molecules are 83% off, and too few are clear for a verdict.", "notes": ["The saddle is a singlet, and leads to products of that spin or to their complex. Reaching the triplet product needs a change of spin, and a saddle in that spin may lie lower."], "from_the_separate_reactants_to_the_saddle_without_tunnelling": {"enthalpy_at_298_K_kJ_per_mol": {"ωB97M-V": 138.6, "PBE0-D3(BJ)": 127.2, "r²SCAN-D4": 119.1, "ωB97M(2)": 131.7, "CCSD(T)": 127.1}, "agreement": "The 5 values agree on its sign. They span 20 kJ/mol, or 14% of ωB97M-V's.", "its_parts_kJ_per_mol": {"ωB97M-V electronic energy": 145.6, "spin–orbit shift": -1.8, "PBE0-D3(BJ) zero-point energy": -4.5, "heating to 298 K": -0.8}, "PBE0-D3(BJ)_entropy_at_298_K_J_per_mol_K": -5, "ωB97M-V_Gibbs_energy_at_1_bar_kJ_per_mol": {"298 K": 140, "500 K": 141, "700 K": 143}, "D3(BJ)_dispersion's_part_of_PBE0's_value_kJ_per_mol": -0.7}, "saddle_in_PBE0-D3(BJ)": {"imaginary_wavenumber_cm⁻¹": 1432, "breaking": [{"bond": "Te–H", "length_Å": 1.736, "order": 0.71}, {"bond": "Te–N", "length_Å": 2.172, "order": 0.91}], "forming": [{"bond": "N–H", "length_Å": 1.555, "order": 0.24}], "moving_hydrogen's_intrinsic_charge_e": 0.15, "centre's_intrinsic_charge_e": -0.03, "atoms_Å": "Te 0.000 0.000 0.000; H 0.373 -0.384 1.652; C -1.821 0.720 2.905; C -2.177 -0.541 2.134; C -3.297 -0.264 1.143; N -0.976 -1.152 1.562; C -0.958 -2.603 1.373; C -1.602 -3.097 0.086; C 0.457 -3.142 1.504; H -2.696 1.085 3.444; H -1.025 0.523 3.625; H -1.486 1.508 2.228; H -2.533 -1.282 2.861; H -2.941 0.405 0.353; H -4.130 0.229 1.646; H -3.676 -1.173 0.679; H -1.539 -2.989 2.221; H -2.658 -2.839 0.023; H -1.089 -2.665 -0.778; H -1.516 -4.183 0.017; H 0.915 -2.805 2.435; H 0.442 -4.233 1.498; H 1.078 -2.806 0.672"}}, "rates": {"method": "Transition-state theory for this one path, with no tunnelling or recrossing. It's capped where the step or its reverse would outrun the collisions of hard spheres 5 Å across. No saddle in the product's spin was searched, nor the crossing to it, so the real rate may be higher or lower by powers of ten. It's the forward rate alone, in the high-pressure limit, so a small molecule at a reactor's pressure can be far slower, and a surface far faster. The rates aren't checked against measurements, and an error of 10 kJ/mol changes one 8-fold at 300 °C. The methods share their entropies, whose error can be tenfold too, and isn't in the spread.", "200 °C": {"log10_of_the_rate_per_s": {"ωB97M-V": -2.6, "PBE0-D3(BJ)": -1.3, "r²SCAN-D4": -0.4, "ωB97M(2)": -1.8, "CCSD(T)": -1.3}, "spread_across_methods_in_powers_of_ten": 2.2, "in_ωB97M-V": {"set_by": "the saddle", "ΔH_kJ_per_mol": 138, "log10_of_the_prefactor_of_exp(−ΔH/RT)_per_s": 12.6}}, "300 °C": {"log10_of_the_rate_per_s": {"ωB97M-V": 0.1, "PBE0-D3(BJ)": 1.2, "r²SCAN-D4": 1.9, "ωB97M(2)": 0.8, "CCSD(T)": 1.2}, "spread_across_methods_in_powers_of_ten": 1.8, "in_ωB97M-V": {"set_by": "the saddle", "ΔH_kJ_per_mol": 137, "log10_of_the_prefactor_of_exp(−ΔH/RT)_per_s": 12.6}}, "400 °C": {"log10_of_the_rate_per_s": {"ωB97M-V": 2.1, "PBE0-D3(BJ)": 3.0, "r²SCAN-D4": 3.6, "ωB97M(2)": 2.6, "CCSD(T)": 3.0}, "spread_across_methods_in_powers_of_ten": 1.5, "in_ωB97M-V": {"set_by": "the saddle", "ΔH_kJ_per_mol": 136, "log10_of_the_prefactor_of_exp(−ΔH/RT)_per_s": 12.7}}}, "species": [{"species": "TeH(NiPr2)", "name": "(diisopropylamido)hydridotellurium", "formula": "C6H15NTe", "spin": "singlet", "starts_relaxed": {"by the learned potential": 32, "by DFT, until clearly higher": 3}, "in_PBE0-D3(BJ)": {"bonds_to_the_centre": [{"ligand": "H", "count": 1, "distances_Å": {"Te–H": 1.678}, "bond_order": 0.94, "relaxed_force_constant_N_per_m": 244, "ligand's_intrinsic_charge_e": -0.06}, {"ligand": "NiPr2", "count": 1, "distances_Å": {"Te–N": 2.009}, "bond_order": 0.92, "relaxed_force_constant_N_per_m": 265, "ligand's_intrinsic_charge_e": -0.25}], "angles_degrees": {"H–Te–N": [100]}, "centre's_charge_e": {"intrinsic": 0.32, "Bader": 0.68}, "dipole_moment_D": 1.19, "highest_filled_level_eV": -6.15, "orbital_gap_eV": 5.51, "zero_point_energy_kJ_per_mol": 527.7, "entropy_at_298_K_J_per_mol_K": 438, "strongest_harmonic_infrared_bands_[cm⁻¹,km/mol]": [[1214, 64], [2043, 89], [3047, 65], [3124, 85], [3136, 75]], "atoms_Å": "Te 0.000 0.000 0.000; H -1.326 -0.617 -0.822; C -0.989 1.092 3.101; C -1.326 -0.324 2.665; C -2.741 -0.390 2.104; N -0.278 -0.864 1.792; C 0.043 -2.287 1.934; C -0.793 -3.232 1.081; C 1.526 -2.535 1.712; H -1.717 1.448 3.832; H 0.006 1.131 3.547; H -1.009 1.775 2.248; H -1.289 -0.958 3.558; H -2.829 0.244 1.218; H -3.460 -0.030 2.843; H -3.023 -1.405 1.826; H -0.168 -2.510 2.987; H -1.860 -3.118 1.272; H -0.614 -3.044 0.019; H -0.523 -4.270 1.284; H 2.124 -1.885 2.351; H 1.774 -3.574 1.936; H 1.801 -2.343 0.672"}}, {"species": "Te", "name": "tellurium atom", "formula": "Te", "spin": "triplet", "⟨S²⟩_in_ωB97M-V": 2.003, "spins_tried": ["singlet", "triplet"], "electronic_energies_of_other_low_spins_over_this_one_kJ_per_mol": {"broken-symmetry singlet (a mixture of spins, with ⟨S²⟩ = 1.01 in ωB97M-V)": {"ωB97M-V": 29.7, "PBE0-D3(BJ)": 32.4, "r²SCAN-D4": 31.2, "ωB97M(2)": 35.5}}, "in_PBE0-D3(BJ)": {"centre's_intrinsic_spin_population": 2.0, "dipole_moment_D": 0.0, "highest_filled_level_eV": -6.29, "orbital_gap_eV": 2.26, "zero_point_energy_kJ_per_mol": 0.0, "entropy_at_298_K_J_per_mol_K": 183, "atoms_Å": "Te 0.000 0.000 0.000"}}, {"species": "HNiPr2", "name": "diisopropylamine", "formula": "C6H15N", "smiles": "CC(C)NC(C)C", "spin": "singlet"}], "run_times": ["search over shapes, conformers and spins, with the learned potential OrbMol-v2, 2 runs (22 to 23 atoms): 40 to 107 s each on 4 vCPUs (AMD EPYC).", "PBE0-D3(BJ) relaxations and vibrations, in the DFT code, 2 runs (22 to 23 atoms): 46 to 502 s each on 8 vCPUs (AMD EPYC).", "single points in four functionals, with PBE0's charges and bond orders, in the DFT code, 3 runs (22 to 23 atoms): 59 to 378 s each on 8 vCPUs (AMD EPYC).", "PBE0-D3(BJ) relaxations and vibrations, in the DFT code (1 atoms): 31 s on 4 vCPUs (AMD EPYC).", "single points in four functionals, with PBE0's charges and bond orders, in the DFT code, 2 runs (1 atoms): 12 to 26 s each on 4 vCPUs (AMD EPYC).", "PBE0 single points without and with spin–orbit coupling, in the DFT code, 3 runs (22 to 23 atoms): 13 to 33 s each on 8 vCPUs (AMD EPYC).", "CCSD(T) in a triple-zeta basis, and MP2 in a quadruple-zeta one, in the DFT code, 2 runs (23 atoms): 407 to 519 s each on 32 vCPUs (AMD EPYC).", "PBE0 single points without and with spin–orbit coupling, in the DFT code (1 atoms): 10 s on 4 vCPUs (AMD EPYC).", "CCSD(T) in a triple-zeta basis, and MP2 in a quadruple-zeta one, in the DFT code (1 atoms): 10 s on 4 vCPUs (AMD EPYC).", "CCSD(T) in a triple-zeta basis, and MP2 in a quadruple-zeta one, in the DFT code (22 atoms): 198 s on 16 vCPUs (AMD EPYC).", "search for the saddle point, with the learned potential OrbMol-v2 (23 atoms): 299 s on 4 vCPUs (AMD EPYC).", "PBE0-D3(BJ) saddle search and vibrations, in the DFT code (23 atoms): 206 s on 8 vCPUs (AMD EPYC)."]}